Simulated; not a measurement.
{"formula": "Tl3TaS4", "space_group": "I-43m", "property": "relaxed structure and ground state", "method": {"name": "AM05", "program": "VASP 6.6.1", "in_general": "The crystal is relaxed with density functional theory in VASP, a plane-wave PAW code, using AM05, a GGA functional, with spin. DFT starts from a learned potential's guess (PET-MAD or PET-OMat) where that lies near the starting structure, and from the starting structure too where the guess goes far. A few collinear magnetic orders are tried wherever a moment survives, and the relaxation keeps the starting symmetry unless such an order lowers it. All this is at 0 K, for perfectly ordered crystals, without zero-point energy, spin–orbit coupling, a Hubbard U or long-range dispersion forces. VASP gives the energies, forces and stresses, and our own optimiser moves the atoms and the cell, with the stress corrected for the finite cutoff.", "caveats": ["Spin–orbit coupling, which is left out, may narrow this gap. In our tests on 202 insulators with thallium, pooled over methods from PBE and r²SCAN to hybrids and G₀W₀, it took 0.15 eV off the gap in the median, and up to 1.0."]}, "values": {"volume_Å3_per_atom": 28.48, "density_g_per_cm3": 6.72, "band_gap_eV": 2.51, "least_direct_gap_eV": 2.6, "magnetic_order": "none"}, "structure": {"cell": {"a": 7.695}, "sites": [["Tl", "6b", 0, 0.5, 0.5], ["Ta", "2a", 0, 0, 0], ["S", "8c", 0.1705, 0.1705, 0.1705]], "relaxed_in": "AM05", "starting_structure": "a measured one from the Crystallography Open Database", "before_relaxation": {"space_group": "I-43m", "cell": {"a": 7.67}, "sites": [["Tl", "6b", 0, 0.5, 0.5], ["Ta", "2a", 0, 0, 0], ["S", "8c", 0.18, 0.18, 0.18]]}}, "measured": ["Measured at an unlisted temperature: a = 7.670 Å (Crevecoeur, Acta Crystallographica 17, 757, 1964; COD 2310548). The relaxed volume is 1.0% larger. In the measured cell, the relaxed fractional coordinates put every atom within 0.13 Å of its measured place. One Ta atom's 4 nearest S in the measured crystal lie at a mean of 2.39 Å, and in the relaxed one the same atoms lie at a mean of 2.27 Å. Either the calculation or the measurement may be at fault, since published coordinates are often much less sure than the cell."], "notes_on_the_results": {"notes": ["Relaxed Tl₃TaS₄: space group I-43m, 8 atoms in the primitive cell, 28.48 Å³ per atom, 6.72 g/cm³", "Neighbours: Tl has 4 S at 3.14 Å [TlS₄, with angles of 72 and 131°]. Ta has 4 S at 2.27 Å [TaS₄ tetrahedron]. S has 1 Ta at 2.27 Å and 3 Tl at 3.14 Å. The shortest Tl–Tl distance is 3.85 Å and Tl–Ta 3.85 Å.", "Elemental S couldn't be calculated in AM05, so there is no formation energy.", "Magnetism: no moments survive from a start with parallel spins.", "Band gap (AM05): 2.51 eV, indirect, from N to H. The least direct gap is 2.60 eV, at N. Spin–orbit coupling, which is left out, may narrow this gap. In our tests on 202 insulators with thallium, pooled over methods from PBE and r²SCAN to hybrids and G₀W₀, it took 0.15 eV off the gap in the median, and up to 1.0."]}, "run_times": {"this_calculation": ["VASP, AM05 single point (8 atoms, 3×3×3 k-mesh, spin-polarised, light settings): 31 s on 16 vCPUs (AMD EPYC).", "The learned potential PET-OMat, finite-difference Hessian to precondition DFT's relaxation, 2 runs (8 atoms): 11 to 13 s each on 4 vCPUs (AMD EPYC).", "VASP, AM05 relaxation, 2 runs (8 atoms, 3 steps): 94 s (3×3×3 k-mesh) and 2.6 min (5×5×5 k-mesh) on 16 vCPUs (AMD EPYC).", "VASP, AM05 single point with band energies (8 atoms, 4×4×4 k-mesh, bands at 70 k-points): 2.2 min on 16 vCPUs (Intel Xeon).", "Together these used 1.9 vCPU-hours."]}}